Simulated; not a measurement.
{"formula": "BaSrNb4O12", "space_group": "P4/mmm", "property": "Seebeck coefficient against doping and temperature", "of": {"carriers": "holes"}, "method": {"name": "Boltzmann equation at a constant relaxation time, on HSE06's bands with spin–orbit coupling, as our own script fitted them to its levels and r²SCAN's", "program": "The DFT code and BoltzTraP2 26.3.1", "known_error": "In our only tests with gaps over 1 eV in r²SCAN, on three oxides and TiCoSb, whose gaps reach 2.2 eV, it fell short of all 14 measured coefficients, typically by a third."}, "notes": ["BoltzTraP2 interpolated the bands from 248 k-points that symmetry leaves distinct, and misses further points near the edges by about 1 meV.", "Each mass is that of one parabolic band with as many holes and the same conductivity or Seebeck coefficient.", "The values without an axis are for grains of all orientations side by side.", "While one sign of carrier conducts, the coefficient depends on how the relaxation time changes with energy, and not on its length. The second set of values has scattering in proportion to the density of states, which in doped crystals missed measurements by more, nearly always falling short, and sometimes had the wrong sign.", "Doping only moves the Fermi level in the static crystal's bands, which is crude at 10²¹ per cm³. Phonon drag and polarons are left out, and whether the crystal can be so doped or so heated isn't calculated.", "The remaining notes are on the crystal's structure and ground state.", "The gap in r²SCAN is typically 20 to 30% too narrow, by our tests."], "caution": "Some of these results are doubtful; see the notes after them.", "values": {"net_doping_per_cm3": [1e+18, 1e+19, 1e+20, 1e+21], "seebeck_coefficient_microvolt_per_K": {"300 K": [757, 559, 361, 167], "600 K": [817, 619, 420, 222], "900 K": [844, 646, 448, 248]}, "seebeck_coefficient_with_scattering_by_density_of_states_microvolt_per_K": {"300 K": [722, 524, 330, 154], "600 K": [803, 604, 406, 211], "900 K": [837, 638, 440, 242]}, "seebeck_coefficient_by_axis_microvolt_per_K": {"a": {"300 K": [756, 558, 360, 166], "600 K": [817, 618, 420, 222], "900 K": [845, 646, 448, 249]}, "c": {"300 K": [760, 561, 364, 169], "600 K": [818, 619, 421, 222], "900 K": [844, 645, 447, 247]}}, "conductivity_over_relaxation_time_1e18_per_ohm_m_s": {"300 K": [0.014, 0.14, 1.4, 13], "600 K": [0.013, 0.13, 1.3, 13], "900 K": [0.012, 0.12, 1.2, 12]}, "conductivity_over_relaxation_time_by_axis_1e18_per_ohm_m_s": {"a": {"300 K": [0.014, 0.14, 1.4, 14], "600 K": [0.013, 0.13, 1.3, 13], "900 K": [0.012, 0.12, 1.2, 12]}, "c": {"300 K": [0.013, 0.13, 1.3, 13], "600 K": [0.013, 0.13, 1.3, 12], "900 K": [0.012, 0.12, 1.2, 11]}}, "fermi_level_below_the_valence_band_top_eV": {"300 K": [-0.16, -0.1, -0.04, 0.03], "600 K": [-0.37, -0.25, -0.13, 0.0], "900 K": [-0.6, -0.42, -0.24, -0.05]}, "conductivity_mass_in_electron_masses": {"300 K": [2.1, 2.1, 2.1, 2.1], "600 K": [2.2, 2.2, 2.2, 2.2], "900 K": [2.4, 2.4, 2.4, 2.4]}, "seebeck_mass_in_electron_masses": {"300 K": [7.7, 7.7, 7.7, 7.2], "600 K": [6.1, 6.1, 6.1, 5.8], "900 K": [5.0, 5.0, 5.0, 4.8]}, "highest_power_factor_over_relaxation_time_1e10_W_per_m_K2_s": {"300 K": 38, "600 K": 62, "900 K": 72}, "doping_at_that_power_factor_per_cm3": {"300 K": 1e+21, "600 K": 1e+21, "900 K": 1e+21}, "seebeck_coefficient_at_that_power_factor_microvolt_per_K": {"300 K": 167, "600 K": 222, "900 K": 248}, "gap_of_these_bands_eV": 2.72}, "structure": {"cell": {"a": 5.622, "c": 7.949}, "sites": [["Ba", "1a", 0, 0, 0], ["Sr", "1d", 0.5, 0.5, 0.5], ["Nb", "4i", 0, 0.5, 0.252], ["O", "2e", 0, 0.5, 0.5], ["O", "2f", 0, 0.5, 0], ["O", "8r", 0.2518, 0.2518, 0.2546]], "relaxed_in": "r²SCAN", "starting_structure": "a calculated one from the Materials Project"}, "ground_state": {"method": "r²SCAN", "program": "dft", "energy_above_hull_meV_per_atom": 86, "magnetic_order": "none"}, "notes_on_the_results": {"notes": ["The bands are r²SCAN's, corrected by a fit to HSE06's own levels at 36 k-points. Near the edges the fit misses a point that is left out of it by about 2 meV, on average.", "The bands have a gap of 2.72 eV, against a gap of 1.84 eV in r²SCAN with spin–orbit coupling.", "Within 0.3 eV of their top, the valence bands have maxima at Γ (one valley, shared by 2 bands), at Γ (one valley, shared by 2 bands, 0.02 eV lower) and at M (one valley, 0.04 eV lower). Valleys with a barrier of under 15 meV between them count as one.", "The highest power factor is sought among the dopings of 10¹⁷ to 10²¹ per cm³ that give the coefficient the carriers' own sign, and leave the Fermi level within 0.5 eV of the gap. At 300, 600 and 900 K it is still rising at one of those limits."]}, "run_times": {"this_property": ["r²SCAN+SOC single point with band energies, 5 runs (18 atoms, 36 k-points): from 14 s (bands at 6 k-points) to 2.5 min (bands at 96 k-points) on 16 vCPUs, summing to 4.5 min.", "Gaussian-process model of a hybrid's correction to the bands, 3 runs: 2 s each on 4 vCPUs (Intel Xeon), summing to 6 s.", "HSE06+SOC single point with band energies, 3 runs (18 atoms, 3×3×3 k-mesh, light settings): from 80 s to 92 s (both of those: bands at 9 k-points) on 32 vCPUs (Intel Xeon), summing to 4.2 min.", "BoltzTraP2, band interpolation and Boltzmann transport (18 atoms, 14 bands, 248 irreducible k-points): 5 s on 4 vCPUs (Intel Xeon).", "BoltzTraP2, band interpolation and search for valleys (18 atoms, 14 bands, 248 irreducible k-points): 2 s on 4 vCPUs (Intel Xeon).", "Together these used 3.5 vCPU-hours."]}}